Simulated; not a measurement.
{"formula": "KYMo2O8", "space_group": "Pbcn", "property": "refractive index and optical absorption", "method": {"name": "r²SCAN by independent particles, moved to HSE06's gap, without excitons, local fields, phonons or spin–orbit coupling", "program": "dft", "known_error": "In our tests on 54 crystals with direct gaps over 1.2 eV, it missed the refractive index measured below the gap by 3% on average, while Abbe numbers were about a quarter too high, and absorption near the edge was often only half the measured."}, "notes": ["The onsets share the error of HSE06's gap. In our tests on 35 oxides of early transition metals to which it gave over 4 eV, HSE06's gap was always wider than the measured one, mostly an edge of absorption, by 1.0 eV on average.", "The remaining notes are on the crystal's structure and ground state.", "In a wide-gap oxide of Ti, V, Nb, Ta, Mo or W, the gap in r²SCAN is typically 0 to 15% below the measured edge of absorption, by our tests."], "structure": {"cell": {"a": 5.073, "b": 18.434, "c": 7.953}, "sites": [["K", "4c", 0, 0.2267, 0.25], ["Y", "4c", 0, 0.9953, 0.25], ["Mo", "8d", 0.0209, 0.3989, 0.5118], ["O", "8d", 0.1066, 0.3124, 0.9816], ["O", "8d", 0.2311, 0.4017, 0.3348], ["O", "8d", 0.2408, 0.4069, 0.6865], ["O", "8d", 0.2502, 0.0349, 0.5033]], "relaxed_in": "r²SCAN", "starting_structure": "a calculated one from the Materials Project"}, "values": {"refractive_index_at_long_wavelengths": 1.94, "electronic_permittivity": 3.77, "refractive_index_at_589_nm": 1.99, "refractive_index_at_589_nm_by_polarisation": {"along a": 1.99, "along b": 1.99, "along c": 1.98}, "birefringence_at_long_wavelengths": 0.018, "birefringence_at_589_nm": 0.016, "abbe_number": 30, "onset_of_direct_absorption_at_1_per_μm_eV": 5.26, "onset_above_band_gap_eV": 0.24, "onset_of_direct_absorption_at_10_per_μm_eV": 5.49, "direct_absorption_at_589_nm_per_μm": 0, "efficiency_of_an_ideal_solar_cell_0.5_μm_thick_by_direct_absorption_percent": 0.0}, "ground_state": {"method": "r²SCAN", "program": "dft", "energy_above_hull_meV_per_atom": 0, "magnetic_order": "none"}, "notes_on_the_results": {"notes": ["Every transition is moved up by 1.08 eV, which makes the least direct gap 5.03 eV, as in HSE06. That is also its band gap.", "The transition across r²SCAN's least direct gap, at Γ, is forbidden or nearly so: its Kane energy 2|p|²/m is under 0.01 eV. The first transition at that point whose mean Kane energy is 1 eV or more lies 0.51 eV higher.", "Some polarisation reaches 1 per μm at 5.20 eV, and at 5.36 eV all of them do, a spread of 0.16 eV. By axis, it is first reached at 5.20 eV along a, 5.36 eV along b and 5.28 eV along c.", "Up to 12 eV, the mean ε₂, smoothed by 0.1 eV, has peaks of 6.7 at 6.1 eV and 6.0 at 9.2 eV."]}, "run_times": {"this_property": ["HSE06 single point with band energies (48 atoms, 8 k-points, bands at 5 k-points): 38 s on 32 vCPUs (AMD EPYC).", "r²SCAN single point with independent-particle optics (48 atoms, 24 k-points, 12-point k-mesh for the optics, 405 bands, k·p interpolation between the k-points): 62 s on 16 vCPUs (AMD EPYC).", "r²SCAN single point with independent-particle optics (48 atoms, 24 k-points, 1 k-point for the optics, 146 empty bands): 32 s on 16 vCPUs (AMD EPYC).", "Together these used 45 vCPU-minutes."]}}